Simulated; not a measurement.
{"formula": "Ca2Pd2Au5In", "space_group": "P4/mbm", "property": "plasma frequency and Fermi velocity", "method": {"name": "r²SCAN", "program": "The DFT code and BoltzTraP2 26.3.1", "known_error": "In our tests on 28 metals, its plasma frequencies missed the measured ones by 13% in the median and were mostly too high, most of all in the magnets Fe and FeSn, at 1.7 and 2.6 times the measured."}, "notes": ["BoltzTraP2 interpolated the bands from 2420 irreducible k-points. The sums over the Fermi surface are at 300 K, without spin–orbit coupling. The plasma frequency is Drude's, unscreened. All electrons are taken to have one mean free path λ, which isn't calculated. Correlations that make electrons heavier are left out."], "values": {"plasma_frequency_eV": 4.65, "rms_fermi_velocity_1e5_m_per_s": 7.51, "resistivity_times_mean_free_path_1e-16_ohm_m2": 18.2, "lowest_plasma_frequency_eV": 4.37, "highest_plasma_frequency_eV": 5.17, "resistivity_times_mean_free_path_along_best_axis_1e-16_ohm_m2": 14.8, "resistivity_times_mean_free_path_along_worst_axis_1e-16_ohm_m2": 20.4}, "structure": {"cell": {"a": 9.76, "c": 4.159}, "sites": [["Ca", "4g", 0.1716, 0.6716, 0], ["Pd", "4g", 0.3731, 0.8731, 0], ["Au", "2c", 0, 0.5, 0.5], ["Au", "8j", 0.0616, 0.2029, 0.5], ["In", "2a", 0, 0, 0]], "relaxed_in": "r²SCAN", "starting_structure": "a calculated one from the Alexandria database"}, "ground_state": {"method": "r²SCAN", "program": "dft", "energy_above_hull_meV_per_atom": 65, "magnetic_order": "none"}, "notes_on_the_results": {"notes": ["The plasma frequency is 4.37 eV in the ab plane and 5.17 along c, with a root mean square of 4.65. On their own k-mesh, these sums have 0.29 states per eV and atom at the Fermi level.", "The resistivity times λ is 20.4 × 10⁻¹⁶ Ω m² in the ab plane and 14.8 along c, with a harmonic mean of 18.2."]}, "run_times": {"this_property": ["r²SCAN single point with band energies, 15 runs (20 atoms, 108 k-points): from 28 s (bands at 33 k-points) to 3.1 min (bands at 378 k-points) on 16 vCPUs (Intel Xeon), summing to 24 min.", "BoltzTraP2, band interpolation and Boltzmann transport, 6 runs (20 atoms, 7 bands): from 4 s (33 irreducible k-points) to 42 s (2,420 irreducible k-points) on 4 vCPUs (Intel Xeon), summing to 79 s.", "Together these used 6.4 vCPU-hours."]}}